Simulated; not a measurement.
{"formula": "Ba3AgSbO6", "space_group": "R-3c", "property": "electronic permittivity and Born charges", "method": {"name": "HSE06 perturbation theory, with the ions held, on the structure from r²SCAN", "program": "dft", "known_error": "In our tests of HSE06 on 19 crystals without moments, the electronic permittivity was typically 2% from the measured one, and at worst 35% too low."}, "notes": ["The indices and the reflectance, at normal incidence, hold well below the gap and above the vibrations, and the polarisability is by Clausius and Mossotti's relation. A single permittivity is a mean over directions, and the single index and the reflectance follow from the mean electronic permittivity. The principal indices are listed lowest first, and the birefringence is their spread.", "Tensors have x along a and y in the plane of a and b, and a Born tensor is that of the atom at its site's listed position, with a row for each direction of the field.", "The structure's stability wasn't tested in HSE06.", "The values leave out spin–orbit coupling.", "The remaining notes are on the crystal's structure and ground state.", "r²SCAN puts Cu's and Ag's filled d levels too high, so such a compound's gap is typically 0.8 to 1.5 eV too narrow, and can close."], "structure": {"cell": {"a": 10.209, "c": 12.312}, "sites": [["Ag", "6a", 0, 0, 0.25], ["Ba", "18e", 0.3474, 0, 0.25], ["Sb", "6b", 0, 0, 0], ["O", "36f", 0.0161, 0.1686, 0.4051]], "relaxed_in": "r²SCAN", "starting_structure": "a guess, made by putting other elements into another crystal's structure, and relaxing or resizing it with learned potentials"}, "values": {"electronic_permittivity": 3.81, "refractive_index": 1.95, "principal_refractive_indices": [1.931, 1.931, 1.997], "birefringence": 0.066, "reflectance_below_the_gap": 0.104, "electronic_polarisability_Å3_per_formula_unit": 21.4, "electronic_permittivity_tensor": [[3.73, 0, 0], [0, 3.73, 0], [0, 0, 3.99]], "born_charges_e": [{"site": "Ag", "mean": 1.17, "tensor": [[0.69, 0, 0], [0, 0.69, 0], [0, 0, 2.15]]}, {"site": "Ba", "mean": 2.76, "tensor": [[2.76, 0, 0], [0, 2.94, 0.38], [0, 0.36, 2.58]]}, {"site": "Sb", "mean": 4.48, "tensor": [[4.29, -0.02, 0], [0.02, 4.29, 0], [0, 0, 4.85]]}, {"site": "O", "mean": -2.32, "tensor": [[-2.08, 0.23, -0.13], [0.23, -2.43, 0.24], [-0.16, 0.3, -2.46]]}]}, "ground_state": {"method": "r²SCAN", "program": "dft", "energy_above_hull_meV_per_atom": 0, "magnetic_order": "none"}, "run_times": {"this_property": ["HSE06 single point (22 atoms, 3×3×3 k-mesh): 24 s on 16 vCPUs (AMD EPYC).", "HSE06 DFPT permittivity and Born charges with their ground state (22 atoms, 3×3×3 k-mesh, further k-points of its own for the field's response): 65 s on 32 vCPUs (AMD EPYC).", "Together these used 41 vCPU-minutes."]}}